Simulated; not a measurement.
{"formula": "Sr2TiPd4Sb3", "space_group": "P-4m2", "property": "Mössbauer parameters", "of": {"nucleus": "121Sb"}, "method": {"name": "r²SCAN", "program": "dft", "known_error": "In our tests its isomer shifts missed 16 measured ones by 0.5 mm/s on average, and its quadrupole couplings missed 83 measured ones of various elements, three of them Sb's, by 10% in the median."}, "notes": ["The parameters are for atoms at rest. Velocities are for the γ ray of 37.13 keV. The coupling is eQVzz, for the ground level's tabulated quadrupole moment Q of −543 mb (Stone, IAEA, INDC(NDS)-0833, 2021). A site's number counts its element's sites in the structure's order.", "The hyperfine field rests on the calculated magnetic order, leaves out its orbital and dipolar parts, and isn't given as a value. At Sb in Pd₂MnSb it was 15% too large (Phys. Rev. C 13, OSTI 7362589).", "The isomer shift is against InSb, from the density at the nucleus by a straight line that is fitted to the measured shifts of 16 sites. In our tests that line put InSb itself at +0.47 mm/s, and not at zero. How well it ranks similar crystals hasn't been tested.", "Spin–orbit coupling is left out, which can move the gradients at and beside Sb. In our tests it moved some heavy elements' by next to nothing, and Bi's in Bi₂Se₃ by over half.", "The gradients are those of the magnetic state, whose order, uneven filling of the orbitals or slight distortion can give a site a gradient or an asymmetry that the structure's symmetry forbids.", "Where the asymmetry is near 1, the signs and Vzz's axis say little.", "The remaining notes are on the crystal's structure and ground state.", "r²SCAN can give a metal moments that are too large, or that the real one lacks, and can choose the wrong order."], "caution": "Some of these results are doubtful; see the notes after them.", "values": {"sites": {"Sb1": {"isomer_shift_mm_per_s": 2.21, "quadrupole_coupling_mm_per_s": -1.42, "Vzz_1e21_V_per_m2": 3.24, "asymmetry": 0, "Vzz_axis": "along c", "contact_hyperfine_field_T": null}, "Sb2": {"isomer_shift_mm_per_s": 1.44, "quadrupole_coupling_mm_per_s": 1.01, "Vzz_1e21_V_per_m2": 2.3, "asymmetry": 0.97, "contact_hyperfine_field_T": null}}, "mean_isomer_shift_mm_per_s": 1.7}, "structure": {"cell": {"a": 4.503, "c": 11.102}, "sites": [["Sr", "2g", 0, 0.5, 0.2602], ["Ti", "1a", 0, 0, 0], ["Pd", "1c", 0.5, 0.5, 0.5], ["Pd", "1d", 0, 0, 0.5], ["Pd", "2g", 0, 0.5, 0.8727], ["Sb", "1b", 0.5, 0.5, 0], ["Sb", "2g", 0, 0.5, 0.6327]], "relaxed_in": "r²SCAN", "starting_structure": "a calculated one from the Alexandria database"}, "ground_state": {"method": "r²SCAN", "program": "dft", "energy_above_hull_meV_per_atom": 72, "magnetic_order": "ferromagnetic"}, "notes_on_the_results": {"notes": ["At Sb1 the calculation gives a contact hyperfine field of −6.2 T, counted as positive along the crystal's net spin moment.", "At Sb2 the asymmetry is so near 1 that the quadrupole coupling and Vzz have no sign.", "At Sb2 the calculation gives a contact hyperfine field of +0.9 T, counted as positive along the crystal's net spin moment.", "By Löwdin's projections, Sb1's valence shell holds 1.51 s and 3.77 p electrons, of which the p orbital along the axis of Vzz holds 1.22 electrons, and the two across it 1.28 each on average; Sb2's valence shell holds 1.49 s and 3.59 p electrons, of which the p orbital along the axis of Vzz holds 1.17 electrons, and the two across it 1.21 each on average. These counts move charge from anions to cations, so they compare only between sites with like neighbours, and to about 0.03 electron. In our tests an imbalance of under 0.2 electron followed the gradient poorly. In a few test crystals an s electron was worth about −19 mm/s of shift, and a p electron +1."]}, "run_times": {"this_property": ["r²SCAN single point with electric field gradients, 2 runs (10 atoms, spin-polarised): 71 s (784 k-points) and 2.8 min (1,690 k-points) on 16 vCPUs (AMD EPYC).", "r²SCAN single point (10 atoms, 512 k-points, spin-polarised): 68 s on 16 vCPUs (AMD EPYC).", "Together these used 82 vCPU-minutes."]}}